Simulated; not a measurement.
{"series": "Knocking atoms off Ru(0001), with a full layer of H in fcc hollows, along the normal", "what_changes": "the kicked atoms", "about": "These values are gathered from the members' own records, and the series may have further members that aren't given here. A pair of members is compared in the methods that have both. The methods disagree on it if two put it in opposite orders, each by more than any stated margin, and it's otherwise too close to tell if one is within that margin. Signs are counted likewise. A percentage is null where the mean size is within the margin. Agreement between methods doesn't show that they're right.", "quantities": [{"quantity": "the least kick that takes it off, in eV", "methods_and_checks": ["Molecular dynamics in r²SCAN in VASP, on few k-points, with each threshold found to within 3%. Where surfaces are compared, each has one site, chosen for its few bonds to the host, and beside a foreign atom if any is. It needn't be the easiest site. A group's atoms all get the same velocity, and the threshold for a recoil of just one of them could be quite different. A sample was searched again in other functionals. Three thresholds in r²SCAN were checked against electron-beam damage. A threshold's largest part is the energy to free an atom, which was checked by 24 elements' cohesive energies, without zero-point or spin–orbit terms. In r²SCAN those are a mean of 0.36 eV (6%) off, and the differences between elements 0.51 eV (25%), of which 94% have the right sign. The three thresholds meet the marks that were set beforehand, but those differences miss theirs, of 20%, so a comparison between elemental solids is rough."], "members": [{"member": "H from atom 64, with 3 bonds to Ru", "r²SCAN": 2.91}, {"member": "Ru from atom 48, with 12 bonds to H and Ru", "note": "It probably has to squeeze past another atom.", "r²SCAN": 8.38}, {"member": "RuH from atom 48, with 13 bonds to H and Ru", "note": "Ru leaves. It probably has to squeeze past another atom.", "r²SCAN": 8.41}]}, {"quantity": "the frozen removal energy, in eV", "methods_and_checks": ["In VASP, on few k-points. The energy to take the kicked atoms far away with every atom frozen, theirs and the slab's, as single points on the r²SCAN structure. The slab and the free atoms are each neutral, and each the lowest that a few starting spins led to. The other methods start from r²SCAN's electronic states, and only rVV10 has long-range dispersion. Nothing relaxes, so it's more than a desorption energy. It can't be measured."], "members": [{"member": "H from atom 64, with 3 bonds to Ru", "r²SCAN": 2.9, "r²SCAN+rVV10": 2.94, "PBEsol": 3.06, "RPBE": 2.62}, {"member": "Ru from atom 48, with 12 bonds to H and Ru", "r²SCAN": 8.23, "r²SCAN+rVV10": 8.65, "PBEsol": 9.98, "RPBE": 7.61}, {"member": "RuH from atom 48, with 13 bonds to H and Ru", "r²SCAN": 8.63, "r²SCAN+rVV10": 9.09, "PBEsol": 10.28, "RPBE": 7.74}], "agreement": {"margin": 0.1, "all methods": {"on_each_member's_sign": {"agree": 3, "disagree": 0}, "on_each_pair's_order": {"agree": 3, "disagree": 0}}, "r²SCAN+rVV10 against r²SCAN": {"on_each_member's_sign": {"agree": 3, "disagree": 0}, "on_each_pair's_order": {"agree": 3, "disagree": 0}, "mean_difference": 0.307, "mean_absolute_difference_as_percent_of_the_mean_size": 4.7, "mean_absolute_difference_in_changes_between_members_as_percent_of_their_mean_size": 7.3}, "PBEsol against r²SCAN": {"on_each_member's_sign": {"agree": 3, "disagree": 0}, "on_each_pair's_order": {"agree": 3, "disagree": 0}, "mean_difference": 1.19, "mean_absolute_difference_as_percent_of_the_mean_size": 18.0, "mean_absolute_difference_in_changes_between_members_as_percent_of_their_mean_size": 27.7}, "RPBE against r²SCAN": {"on_each_member's_sign": {"agree": 3, "disagree": 0}, "on_each_pair's_order": {"agree": 3, "disagree": 0}, "mean_difference": -0.597, "mean_absolute_difference_as_percent_of_the_mean_size": 9.1, "mean_absolute_difference_in_changes_between_members_as_percent_of_their_mean_size": 10.6}}}]}